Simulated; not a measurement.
{"fragment": "SiHCH3", "formula": "SiCH4", "face": "Ru(0001)", "about": "Part of a network of reactions for the thermal atomic layer deposition of Ru on itself. The slab was cut from the crystal at rev-vdW-DF2's lattice (a = 2.711, c = 4.276 Å), and is 6.4 Å thick, with its lowest 50% of atoms held. In rev-vdW-DF2's tests of this slab with Cl, CO and an adatom, a finer k-mesh than the energies' moved an energy of adsorption by up to 0.01 eV (0.5%), a wider cell (where the site was the same) by 0.01 eV (0.6%), and more held layers by 0.07 eV (3.3%), where the percentages are of those energies' mean size.", "method": "Plane-wave PAW DFT. rev-vdW-DF2 made the structures and vibrations, from starts that learned potentials proposed, and r²SCAN+rVV10, optB88-vdW and RPBE are single points on those structures. optB88-vdW is close kin to rev-vdW-DF2, so their agreement shows little, and RPBE has no dispersion, so it binds large fragments too weakly. A star marks what is adsorbed. Each fragment is alone in its cell on a clean face, where a film that grows is crowded and rough. Energies are electronic, with no zero-point energy unless they say so. The slab is Ru64, with its lowest 32 atoms held, in a cell of 1.02 nm² by 22.5 Å, with a dipole correction. Its k-mesh is 2×2 shifted for structures and 3×3 shifted for energies, which are extrapolated from a Gaussian smearing of 0.2 eV. Each energy had a search for lower electronic states. rev-vdW-DF2's also tested for a magnet, and the other methods have spin only where it found one. Free molecules and solids were relaxed in rev-vdW-DF2 too, in cells and meshes of their own, and each method has one cutoff for them and the slab. Atoms count as bonded within 1.22 times the sum of their covalent radii plus 0.1 Å, and hollows of different stacking aren't told apart. Wavenumbers are with the slab held still, so by the reduced mass the stretch of a bond to one of its atoms is too low, by up to about half where that atom is much the lighter.", "search": "The learned potential PET-MAD relaxed 40 starts, which were made by docking it at random sites. It then tried 16 changes to the lowest. Another learned potential relaxed 96 more starts. DFT relaxed 3 of the proposed structures.", "known_errors": ["Against 9 binding energies of H, O and small molecules on Ru, Rh and Ir, derived from measurements, the mean absolute error was 0.33 eV (29% of the mean size) in rev-vdW-DF2, 0.49 (43%) in r²SCAN+rVV10, 0.33 (29%) in optB88-vdW and 0.29 (25%) in RPBE. In rev-vdW-DF2, all of them were too strong. RPBE's error is mostly that of NH₃ and two alkanes, which it binds too weakly or not at all. In rev-vdW-DF2, 7 differences between them of over 0.2 eV (0.61 on average) were 25% off, and 100% had the right sign. So rev-vdW-DF2 missed our pass mark (0.2 eV and 25%, with differences under 50% off and 85% right in sign). Trends between faces are barely tested. No measured case had a halogen, a precursor or a large ligand, or was on Mo or a compound.", "A random 75 early fragments were searched again, about three times as hard and from another seed. In rev-vdW-DF2 that found a state over 0.1 eV lower (3% of a mean formation energy) in 6 of them, by at most 0.8 eV. The larger ones among them had had about 50 to 65 starts on PET-MAD, where later ones have 112."], "first_starts_that_became_something_else_on_PET-MAD": {"SiCH3* + H*": 23}, "formation_energy_eV": {"reaction": "CH4(g) + SiH4(g) → SiHCH3* + 2 H2(g)", "rev-vdW-DF2": -2.06, "r²SCAN+rVV10": -2.3, "optB88-vdW": -1.89, "RPBE": -1.36, "range": "0.94 eV, 49% of their mean size (0.41 eV without RPBE)", "signs": "agree"}, "in_rev-vdW-DF2": {"bonded": "Si to 3 Ru; H to 1 Ru", "bonds_to_the_slab_Å": {"Si5–Ru(s)": [2.38, 2.38, 2.38], "H6–Ru(s)": [1.67]}, "own_bonds_Å": {"C1–H2": 1.1, "C1–H3": 1.1, "C1–H4": 1.1, "C1–Si5": 1.87}, "bader_charge_e": 0.43, "bader_charges_e": {"C1": -0.73, "H2": 0.04, "H3": 0.04, "H4": 0.04, "Si5": 1.3, "H6": -0.26}, "work_function_eV": {"clean": 5.3, "with_it": 4.76}, "d_band_centre_of_the_bonded_atoms_when_clean_eV": -1.46, "largest_move_of_a_slab_atom_Å": 0.11, "wavenumbers_cm-1": "91 104 119 196 222 280 373 493 713 721 754 1216 1391 1395 1776 2943 3026 3035", "poses_and_their_eV_above_it_on_the_structures_mesh": [["Si to 3 Ru; H to 1 Ru", 0.0], ["Si to 3 Ru; H to 1 Ru", 0.11]], "structure_Å": "C1 0.00 0.00 3.64; H2 0.00 -1.05 3.97; H3 0.89 0.51 4.04; H4 -0.90 0.50 4.03; Si5 0.00 0.06 1.77; H6 0.00 1.98 1.73; Ru(s) 0.00 1.72 0.08; Ru(s) 1.43 -0.74 0.04; Ru(s) -1.43 -0.74 0.05"}, "notes_on_the_results": {"doubts": ["It is 0.11 eV higher in rev-vdW-DF2 in the lowest pose found with no bond past the usual limit."]}, "run_times": ["a search for a fragment's poses with the learned potential PET-MAD (70 atoms): 191 s on 16 vCPUs (Intel Xeon).", "relaxations with a learned potential, and not DFT (70 atoms): 13 s on one shared H100.", "rev-vdW-DF2 relaxation of a slab, 4 runs (64 to 70 atoms): 29 to 224 s each on 16 vCPUs (AMD EPYC, Intel Xeon).", "rev-vdW-DF2 single point on a slab, with a search for lower electronic states, 3 runs (64 to 70 atoms): 16 to 333 s each on 16 vCPUs (AMD EPYC, Intel Xeon).", "r²SCAN+rVV10 single point on a slab, with a search for lower electronic states, 2 runs (64 to 70 atoms): 130 to 134 s each on 16 vCPUs (AMD EPYC).", "optB88-vdW single point on a slab, with a search for lower electronic states, 2 runs (64 to 70 atoms): 32 to 67 s each on 16 vCPUs (AMD EPYC, Intel Xeon).", "RPBE single point on a slab, with a search for lower electronic states, 2 runs (64 to 70 atoms): 24 to 140 s each on 16 vCPUs (AMD EPYC, Intel Xeon).", "rev-vdW-DF2 force constants of an adsorbate by finite differences in the DFT code (70 atoms): 540 s on 16 vCPUs (AMD EPYC)."]}